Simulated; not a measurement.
{"formula": "Ag3O4", "space_group": "P2_1/c", "property": "electric field gradients and quadrupole couplings", "method": {"name": "r²SCAN", "program": "dft", "known_error": "In our tests on 74 crystals, none a known magnet or with a U, 83 quadrupole couplings lay typically 10% from the measured ones, but small ones can be far off, and in four salts with nearly degenerate d orbitals Fe's Mössbauer splittings were mostly 1.6 to 3 times too large."}, "notes": ["The gradients are for atoms at rest. Vzz is the tensor's principal value of largest size. A coupling is the size of eQVzz/h, for the isotope's tabulated quadrupole moment Q (Stone, IAEA, INDC(NDS)-0833, 2021). A site's number counts its element's sites in the structure's order.", "The gradients are those of the magnetic state, whose order, uneven filling of the orbitals or slight distortion can give a site a gradient or an asymmetry that the structure's symmetry forbids. Where it makes a site's atoms differ, the largest is given. An NQR line leaves out the hyperfine field of that order, which would split it.", "The remaining notes are on the crystal's structure and ground state.", "Without a U, r²SCAN can turn an insulating oxide or halide with moments into a metal.", "r²SCAN can give a metal moments that are too large, or that the real one lacks, and can choose the wrong order."], "caution": "Some of these results are doubtful; see the notes after them.", "structure": {"cell": {"a": 3.629, "b": 9.211, "c": 5.679, "beta": 105.58}, "sites": [["Ag", "2a", 0, 0, 0], ["Ag", "4e", 0.2857, 0.1411, 0.5489], ["O", "4e", 0.0472, 0.19, 0.8291], ["O", "4e", 0.476, 0.0466, 0.2732]], "relaxed_in": "r²SCAN", "starting_structure": "a measured one from the Crystallography Open Database"}, "values": {"sites": {"Ag1": {"Vzz_1e21_V_per_m2": -4.15, "asymmetry": 0.4}, "Ag2": {"Vzz_1e21_V_per_m2": -2.5, "asymmetry": 0.44}, "O1": {"Vzz_1e21_V_per_m2": -11.5, "asymmetry": 0.06, "Vzz_axis": "at 77° to its shortest bond (to Ag)", "isotope": "17O", "quadrupole_coupling_size_MHz": 7.1, "highest_NQR_line_MHz": 2.13}, "O2": {"Vzz_1e21_V_per_m2": -9.0, "asymmetry": 0.12, "Vzz_axis": "at 72° to its shortest bond (to Ag)", "isotope": "17O", "quadrupole_coupling_size_MHz": 5.57, "highest_NQR_line_MHz": 1.67}}}, "ground_state": {"method": "r²SCAN", "program": "dft", "energy_above_hull_meV_per_atom": 45, "magnetic_order": "ferromagnetic", "kind_of_order_is_decided_in_this_method": false}, "notes_on_the_results": {"notes": ["By Löwdin's projections, O1's p orbital along the axis of Vzz holds 1.83 electrons, and the two across it 1.56 each on average; O2's p orbital along the axis of Vzz holds 1.78 electrons, and the two across it 1.57 each on average. These counts move charge from anions to cations, so they compare only between sites with like neighbours, and to about 0.03 electron. In our tests such counts followed large changes of a gradient, but not always those of about 10%.", "At Ag1 and Ag2, a coarser mesh of k-points may change the gradient by up to a quarter, or by 0.04 × 10²¹ V/m² where it is small.", "The remaining notes are on the crystal's structure and ground state.", "The magnetic order is undecided, since the lowest states are too close to rank with confidence."]}, "run_times": {"this_property": ["r²SCAN single point with electric field gradients, 2 runs (14 atoms, spin-polarised): 67 s (462 k-points) and 83 s (1,080 k-points) on 16 vCPUs.", "r²SCAN single point (14 atoms, 462 k-points, spin-polarised): 77 s on 16 vCPUs (Intel Xeon).", "Together these used 61 vCPU-minutes."]}}